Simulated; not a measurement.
{"formula": "Cu2MgRh4S8", "space_group": "R-3m", "property": "Seebeck coefficient against doping and temperature", "of": {"carriers": "electrons"}, "method": {"name": "Boltzmann equation at a constant relaxation time, on r²SCAN's bands with spin–orbit coupling", "program": "The DFT code and BoltzTraP2 26.3.1", "known_error": "In our tests on 18 doped crystals with gaps under 1 eV in r²SCAN, it missed 76 measured coefficients by 24 μV/K in the median, and nine in ten by under 100."}, "notes": ["BoltzTraP2 interpolated the bands from 149 k-points that symmetry leaves distinct, and misses further points near the edges by about 1 meV.", "The undoped values hang on the gap, and the coefficient above all on the assumption that electrons and holes have the same relaxation time.", "Each mass is that of one parabolic band with as many electrons and the same conductivity or Seebeck coefficient. Those are of the electrons alone, and count the undoped crystal's own among them.", "The values without an axis are for grains of all orientations side by side.", "While one sign of carrier conducts, the coefficient depends on how the relaxation time changes with energy, and not on its length. The second set of values has scattering in proportion to the density of states, which in doped crystals missed measurements by more, nearly always falling short, and sometimes had the wrong sign.", "The highest power factor is sought among the dopings of 10¹⁷ to 10²¹ per cm³ that give the coefficient the carriers' own sign, and leave the Fermi level within 0.5 eV of the gap.", "Doping only moves the Fermi level in the static crystal's bands, which is crude at 10²¹ per cm³. Phonon drag and polarons are left out, and whether the crystal can be so doped or so heated isn't calculated.", "The remaining notes are on the crystal's structure and ground state.", "r²SCAN puts Cu's and Ag's filled d levels too high, so such a compound's gap is typically 0.6 to 1.1 eV too narrow, and can close."], "caution": "Some of these results are doubtful; see the notes after them.", "values": {"net_doping_per_cm3": [1e+18, 1e+19, 1e+20, 1e+21], "seebeck_coefficient_microvolt_per_K": {"300 K": [-517, -337, -155, -42], "600 K": [-221, -270, -230, -78], "900 K": [-175, -184, -216, -107]}, "seebeck_coefficient_with_scattering_by_density_of_states_microvolt_per_K": {"300 K": [-477, -285, -113, -16], "600 K": [-321, -305, -182, -47], "900 K": [-237, -234, -201, -73]}, "seebeck_coefficient_by_axis_microvolt_per_K": {"a": {"300 K": [-508, -333, -151, -40], "600 K": [-170, -235, -224, -74], "900 K": [-139, -149, -200, -103]}, "c": {"300 K": [-534, -344, -161, -46], "600 K": [-319, -332, -240, -82], "900 K": [-240, -243, -243, -112]}}, "conductivity_over_relaxation_time_1e18_per_ohm_m_s": {"300 K": [0.047, 0.45, 4.4, 37], "600 K": [0.72, 0.9, 4.2, 35], "900 K": [3.3, 3.5, 5.4, 33]}, "conductivity_over_relaxation_time_by_axis_1e18_per_ohm_m_s": {"a": {"300 K": [0.045, 0.43, 4.2, 32], "600 K": [0.71, 0.87, 3.9, 30], "900 K": [3.2, 3.3, 4.9, 28]}, "c": {"300 K": [0.05, 0.49, 4.9, 45], "600 K": [0.73, 0.97, 4.9, 43], "900 K": [3.6, 3.8, 6.3, 41]}}, "undoped_seebeck_coefficient_microvolt_per_K": {"300 K": -315, "600 K": -213, "900 K": -174}, "undoped_seebeck_coefficient_with_scattering_by_density_of_states_microvolt_per_K": {"300 K": -588, "600 K": -322, "900 K": -237}, "undoped_seebeck_coefficient_by_axis_microvolt_per_K": {"a": {"300 K": -213, "600 K": -160, "900 K": -138}, "c": {"300 K": -554, "600 K": -316, "900 K": -240}}, "undoped_conductivity_over_relaxation_time_1e18_per_ohm_m_s": {"300 K": 0.01, "600 K": 0.7, "900 K": 3.3}, "undoped_conductivity_over_relaxation_time_by_axis_1e18_per_ohm_m_s": {"a": {"300 K": 0.011, "600 K": 0.7, "900 K": 3.2}, "c": {"300 K": 0.0093, "600 K": 0.71, "900 K": 3.6}}, "undoped_carriers_of_each_sign_per_cm3": {"300 K": 1.7e+17, "600 K": 1.3e+19, "900 K": 7.1e+19}, "fermi_level_above_the_conduction_band_bottom_eV": {"300 K": [-0.09, -0.03, 0.04, 0.23], "600 K": [-0.11, -0.09, 0.0, 0.22], "900 K": [-0.08, -0.08, -0.03, 0.21]}, "conductivity_mass_in_electron_masses": {"300 K": [0.62, 0.62, 0.64, 0.77], "600 K": [0.67, 0.67, 0.68, 0.81], "900 K": [0.74, 0.74, 0.75, 0.87]}, "seebeck_mass_in_electron_masses": {"300 K": [1.4, 1.4, 1.4, 1.4], "600 K": [1.4, 1.4, 1.4, 1.3], "900 K": [1.4, 1.4, 1.4, 1.3]}, "highest_power_factor_over_relaxation_time_1e10_W_per_m_K2_s": {"300 K": 11, "600 K": 28, "900 K": 42}, "doping_at_that_power_factor_per_cm3": {"300 K": 1e+20, "600 K": 3e+20, "900 K": 5e+20}, "seebeck_coefficient_at_that_power_factor_microvolt_per_K": {"300 K": -134, "600 K": -146, "900 K": -150}, "gap_of_these_bands_eV": 0.35}, "structure": {"cell": {"a": 6.958, "c": 17.733}, "sites": [["Cu", "6c", 0, 0, 0.1402], ["Mg", "3a", 0, 0, 0], ["Rh", "3b", 0, 0, 0.5], ["Rh", "9e", 0.5, 0, 0], ["S", "6c", 0, 0, 0.2643], ["S", "18h", 0.1533, 0.8467, 0.5861]], "relaxed_in": "r²SCAN", "starting_structure": "a calculated one from the Materials Project"}, "ground_state": {"method": "r²SCAN", "program": "dft", "energy_above_hull_meV_per_atom": 59, "magnetic_order": "none"}, "notes_on_the_results": {"notes": ["The undoped crystal's own electrons and holes change the coefficient by 10 μV/K or more up to 10¹⁸ per cm³ at 300 K, up to 10¹⁹ at 600 K and up to 10²⁰ at 900 K, and the second set's often at heavier doping and lower temperature too. Those values hang on the gap, and on giving electrons and holes the same relaxation time. r²SCAN usually makes a gap too narrow. HSE06 gives these bands a gap of 0.98 eV.", "The bands have a gap of 0.35 eV, against a gap of 0.34 eV without spin–orbit coupling.", "Within 0.3 eV of their bottom, the conduction bands have minima at the zone-boundary point k = (0, 0.5, 1) (3 valleys). Here k is in the reciprocal axes of the conventional cell. Valleys with a barrier of under 15 meV between them count as one.", "The remaining notes are on the crystal's structure and ground state.", "Learned potentials relaxed some other structures of this formula and put them higher, and DFT didn't calculate them, so one may still be lower."]}, "run_times": {"this_property": ["r²SCAN+SOC single point with band energies, 3 runs (15 atoms, 108 k-points): from 18 s (bands at 28 k-points) to 2.6 min (bands at 121 k-points) on 16 vCPUs (Intel Xeon), summing to 3.3 min.", "BoltzTraP2, band interpolation and Boltzmann transport (15 atoms, 13 bands, 149 irreducible k-points): 5 s on 4 vCPUs (AMD EPYC).", "BoltzTraP2, band interpolation and search for valleys (15 atoms, 13 bands, 149 irreducible k-points): 3 s on 4 vCPUs (AMD EPYC).", "Together these used 54 vCPU-minutes."]}}